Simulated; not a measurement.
{"formula": "La2RuB10", "space_group": "Pbam", "property": "orbital make-up of the electronic states", "method": {"name": "r²SCAN, with Löwdin's projections of the states", "program": "our DFT code", "known_error": "In our tests on 61 crystals, our DFT code and VASP agreed within 0.05 eV on a centre and 1 point on a share nine times in ten, but another choice of orbitals often changes a share by 10 to 60% of itself, and typically moves a centre by 0.1 eV, or by 0.3 for an early metal's d and 0.7 for a metal's p."}, "notes": ["Our DFT code projects the states on free atoms' orbitals, made orthogonal by Löwdin's method, and our own script averages over energy, so counts and shares are approximate.", "A shell's centre is the mean energy of the middle 80% of its filled states, over all its element's atoms, and its marks are the means around their 10% and 90% points. Its count includes its share of the bonds, so a formally empty shell has one too.", "Energies are from the Fermi level, and states are counted down to −12 eV, or −17 for La 5d and B 2p. A shell may have gaps between its marks, so its centre is a mean and needn't be a level. Weight in a distant band can pull a mark far out, and the centre too.", "Densities of states are of both spins, and are converged to about 5%, except beside narrow peaks and in dips. Those at the Fermi level are averaged over about 0.1 eV, so beside a steep edge they take in its tail.", "The rest of the states lies in shells that aren't named, such as most elements' outer s, or in no orbital, as between the atoms. Most metals' empty p shells aren't projected on, so their neighbours' counts and shares take in part of that weight.", "The d shell of La is wide enough to take in part of the neighbours' states, so its weight in the filled states and at the Fermi level can be too high.", "The f shell of La is empty in the free atom, so its count is mixed in from other states, and its weight in the filled states and at the Fermi level depends much on the projection."], "structure": {"cell": {"a": 5.795, "b": 11.536, "c": 4.244}, "sites": [["La", "4g", 0.2203, 0.3688, 0], ["Ru", "2b", 0, 0, 0.5], ["B", "4h", 0.059, 0.192, 0.5], ["B", "4h", 0.1207, 0.5428, 0.5], ["B", "4h", 0.1358, 0.697, 0.5], ["B", "8i", 0.2208, 0.1178, 0.2027]], "relaxed_in": "r²SCAN", "starting_structure": "a calculated one from the Alexandria database"}, "values": {"filled_shells": {"La 5d": {"electrons_per_atom": 1.7, "centre_eV": -3.96, "lower_mark_eV": -9.4, "upper_mark_eV": -1.0}, "La 4f": {"electrons_per_atom": 0.2, "centre_eV": -2.19, "lower_mark_eV": -5.8, "upper_mark_eV": -0.6}, "Ru 4d": {"electrons_per_atom": 7.0, "centre_eV": -2.52, "lower_mark_eV": -5.7, "upper_mark_eV": -1.0}, "B 2p": {"electrons_per_atom": 2.4, "centre_eV": -4.6, "lower_mark_eV": -10.7, "upper_mark_eV": -1.4}}, "states_at_the_fermi_level_per_eV_per_atom": 0.093, "mean_states_per_eV_per_atom_in_ranges_from_the_fermi_level": {"−1.5 to 0 eV": 0.32, "−0.3 to 0 eV": 0.096, "0 to 0.3 eV": 0.11, "0 to 1.5 eV": 0.16}, "shares_at_the_fermi_level_percent": {"B 2p": 42, "La 5d": 27, "Ru 4d": 21, "La 4f": 5, "the rest": 4}, "states_at_the_fermi_level_per_eV_per_atom_of_its_element": {"La 5d": 0.16, "La 4f": 0.032, "Ru 4d": 0.26, "B 2p": 0.051}}, "ground_state": {"method": "r²SCAN", "program": "our DFT code", "energy_above_hull_meV_per_atom": 0, "magnetic_order": "none"}, "notes_on_the_results": {"notes": ["Within 1.5 eV of the Fermi level the density of states, per eV and atom and averaged over about 0.1 eV, is highest (0.67) at −1.35 eV. Within 1.5 eV of the Fermi level it is lowest (0.092) at −0.05 eV."]}, "run_times": {"this_property": ["Our DFT code, r²SCAN single point with density of states (26 atoms, 162 k-points, 1,152-point k-mesh for the density of states): 38 s on 16 vCPUs (AMD EPYC)."]}}